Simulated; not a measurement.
{"formula": "K2Co(OH)6", "space_group": "R-3", "property": "relaxed structure and formation energy", "method": {"name": "r²SCAN+U (U = 2.3 eV on Co)", "program": "dft", "known_error": "On oxides and halides with a U in our tests, it missed measured formation enthalpies by 0.03 eV per atom and volumes by 1% on average. Its competing phases and elements may have used any of our builds. Put on one zero, their energies agreed within 0.13 meV per atom in nine of ten, but about one magnetic run in fifty ended in another state."}, "notes": ["A learned potential took the relaxation's first steps, and DFT finished it. No distortion of lower symmetry was looked for, except any that an order of spins or orbitals brings, so the crystal may be unstable against one.", "The hull is built from a list of measured and predicted phases of these elements, in the same method. Most of those were relaxed by a learned potential and then loosely by DFT, which in a few left the potential's cell as it was.", "The energies of the metals with a U, and of O₂, F₂ and Cl₂, each have a shift that is fitted to measured formation enthalpies.", "The formation energy leaves out zero-point energy, which matters with so much hydrogen.", "The formation energy is relative to bcc K, Co's fitted energy, O₂'s fitted energy and H₂ molecules.", "Our list of phases has no other structure of this formula, so none was compared.", "Its gap is called direct or indirect in the zone of the magnetic cell, which is twice as large as the crystal's primitive cell and folds its bands.", "In our tests on oxides, the gap in r²SCAN with a U missed measured ones by 0.5 eV on average, and was about as often too wide as too narrow.", "r²SCAN+U can choose the wrong magnetic order, or give one to a crystal that really has none."], "caution": "Some of these results are doubtful; see the notes after them.", "structure": {"cell": {"a": 6.35, "c": 12.235}, "sites": [["K", "6c", 0, 0, 0.2879], ["Co", "3a", 0, 0, 0], ["O", "18f", 0.0601, 0.4727, 0.7548], ["H", "18f", 0.0269, 0.586, 0.7944]], "relaxed_in": "r²SCAN+U (U = 2.3 eV on Co)", "before_relaxation": {"source": "a calculated one from the Open Quantum Materials Database", "space_group": "R-3", "cell": {"a": 6.277, "c": 11.927}, "sites": [["K", "6c", 0, 0, 0.2918], ["Co", "3a", 0, 0, 0], ["O", "18f", 0.056, 0.4724, 0.7585], ["H", "18f", 0.0234, 0.5898, 0.8005]]}}, "values": {"formation_energy_eV_per_atom": -1.27, "energy_above_hull_meV_per_atom": 21, "band_gap_eV": 2.18, "gap_is_direct": false, "least_direct_gap_eV": 2.2, "density_g_per_cm3": 2.79, "volume_Å3_per_atom": 9.49, "magnetic_order": "antiferromagnetic", "kind_of_order_is_decided_in_this_method": false, "net_moment_μB_per_formula_unit": 0.0, "dimensions_of_bonding": 3, "is_polar": false, "nearest_neighbours_Å": {"O–H": 0.97, "Co–O": 1.89, "K–O": 2.74}, "neighbours": {"K": "9 O (3 at 2.74, 3 at 2.88 and 3 at 2.89 Å)", "Co": "6 O at 1.89 Å [CoO₆ octahedron]", "O": "1 H at 0.97 Å, 1 Co at 1.89 Å and 3 K (1 at 2.74, 1 at 2.88 and 1 at 2.89 Å)", "H": "1 O at 0.97 Å, facing 1 O at 1.98 Å (O–H···O 161°)"}, "shortest_distances_of_other_pairs_Å": {"K–Co": 3.52, "K–K": 3.83}, "lowest_mixture_of_other_formulas": [{"formula": "KOH·2H2O", "space_group": "Fdd2", "share_of_atoms": 0.54, "formation_energy_eV_per_atom": -1.271, "structure_is_from": "the Materials Project"}, {"formula": "KCo2O4", "space_group": "Pmmn", "share_of_atoms": 0.233, "formation_energy_eV_per_atom": -1.343, "structure_is_from": "the Materials Project"}, {"formula": "KOH·H2O", "space_group": "P2_1/c", "share_of_atoms": 0.2, "formation_energy_eV_per_atom": -1.351, "structure_is_from": "the Materials Project"}, {"formula": "KO3", "space_group": "I4/mcm", "share_of_atoms": 0.027, "formation_energy_eV_per_atom": -0.781, "structure_is_from": "the Materials Project"}], "energy_above_that_mixture_meV_per_atom": 21}, "notes_on_the_results": {"notes": ["The lowest orders that were compared lie within 1 meV per magnetic atom of each other, so in this method the crystal would order only below about 10 K, if at all, unless other pairs of spins couple more strongly.", "The magnetic order is undecided, since the lowest states are too close to rank with confidence.", "The gap depends on the order: in r²SCAN+U and on the same k-points, another state, with a net moment of 1.0 μB per formula unit, has a gap that is 0.12 eV narrower.", "Occupations of the d shells' natural orbitals, out of 1 for each spin, with U = 2.3 eV on Co: Co, majority 1.00 × 3, 0.53 × 2 and minority 1.00 × 2, 0.40 × 2, 0.18.", "The electrons with a U may settle in several states, and this is the lowest that a search found in this cell."]}, "run_times": {"relaxation_and_ground_state": ["The learned potential PET-OMat, first guess at the structure, which DFT may not use (15 atoms): 13 s on 4 vCPUs (AMD EPYC).", "r²SCAN+U single point, 10 runs: from 8 s (15 atoms, 81 k-points, light settings) to 19 s (15 atoms, 81 k-points, spin-polarised) on 4 vCPUs (Intel Xeon), summing to 2.0 min.", "r²SCAN+U single point, 6 runs (spin-polarised): from 5 s (30 atoms, 49 k-points, light settings) to 16 s (15 atoms, 400 k-points) on 16 vCPUs, summing to 67 s.", "r²SCAN+U search for the lowest filling of the orbitals, 2 runs (spin-polarised, light settings): 24 s (30 atoms, 16 k-points) and 45 s (15 atoms, 3×3×3 k-mesh) on 4 vCPUs (Intel Xeon).", "r²SCAN+U relaxation (15 atoms, 81 k-points, spin-polarised, 8 steps): 5 s on 16 vCPUs (AMD EPYC).", "r²SCAN+U single point with band energies, 2 runs (30 atoms, 200 k-points, spin-polarised): 9 s (bands at 21 k-points) and 10 s (bands at 51 k-points) on 16 vCPUs (AMD EPYC).", "Together these used 38 vCPU-minutes."]}}